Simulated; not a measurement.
{"formula": "Mg3Pd4Ga", "space_group": "I4/mmm", "property": "surface energy and work function", "of": {"face": "(1 0 1)", "termination": "half a plane of Mg, with Pd at 0.49 Å beneath it as cut"}, "method": {"name": "r²SCAN on a slab", "program": "dft", "known_error": "In our r²SCAN tests, work functions were 0.2 eV too low on average and up to 0.7 (37 faces of 16 crystals), and five elements' mean surface energies within 21% of measurement; compounds' are untested."}, "notes": ["The surface stress is rough: in our test on one face of a metal, it went from 0.8 to 1.9 N/m with the mesh and the thickness.", "The cut leaves half of one plane on each side, and a face that ends in a whole plane can have very different values.", "The cut breaks 26.8 Mg–Pd (2.67 to 2.75 Å), 16.8 Pd–Pd (3.05 to 3.15 Å), 6.7 Mg–Ga (3.05 Å), 6.7 Mg–Mg (3.05 Å) and 6.7 Pd–Ga (2.67 Å) bonds per nm², for the two new faces together.", "The slab is bare and stoichiometric. A learned potential (PET-OMat) chose its cut and starting positions, from which r²SCAN relaxed it. A reconstruction may have been missed, and no other thickness was tried."], "values": {"surface_energy_J_per_m2": 1.35, "work_function_eV": 3.86, "tensile_surface_stress_averaged_over_directions_N_per_m": 1.7, "outer_atoms_move_out_from_slab_middle_A": {"Mg": -0.07}}, "structure": {"cell": {"a": 4.32, "c": 13.125}, "sites": [["Mg", "2a", 0, 0, 0], ["Mg", "4e", 0, 0, 0.2501], ["Pd", "8g", 0, 0.5, 0.1198], ["Ga", "2b", 0, 0, 0.5]], "relaxed_in": "r²SCAN", "starting_structure": "a calculated one from the Alexandria database", "slab": {"atoms": 48, "thickness_A": 12.3, "surface_cell": {"a": 4.32, "b": 13.82, "gamma": 90.0}}}, "ground_state": {"method": "r²SCAN", "program": "dft", "energy_above_hull_meV_per_atom": 1, "magnetic_order": "none"}, "notes_on_the_results": {"notes": ["Another cut of this face gives 1.33 J/m², as the mean of its two sides.", "Another cut of this face gives 1.36 J/m², as the mean of its two sides."]}, "run_times": {"this_property": ["The learned potential PET-OMat, first guess at the structure, which DFT may not use (8 atoms): 8 s on 4 vCPUs (AMD EPYC).", "The learned potential PET-OMat, screening and relaxations of candidate slabs, 3 runs (at most 112 atoms): from 34 s (1 face) to 3.6 min (14 faces) on 16 vCPUs (AMD EPYC), summing to 4.8 min.", "r²SCAN relaxation in a fixed cell, 7 runs (cell with vacuum): from 12 s (16 atoms, 81 k-points, 4 steps) to 3.1 min (48 atoms, 25 k-points, 4 steps) on 16 vCPUs, summing to 6.8 min.", "r²SCAN single point, 9 runs: from 20 s (32 atoms, 81 k-points, cell with vacuum) to 4.2 min (48 atoms, 56 k-points, cell with vacuum) on 16 vCPUs, summing to 8.5 min.", "r²SCAN single point, 4 runs: from 63 s (16 atoms, 169 k-points, cell with vacuum) to 3.0 min (8 atoms, 1,664 k-points) on 4 vCPUs (Intel Xeon), summing to 7.1 min.", "Together these used 5.8 vCPU-hours.", "These runs were for 7 cuts of its faces together."]}}